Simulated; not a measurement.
{"formula": "CoIrPd", "space_group": "Pmmn", "property": "Bader charges", "method": {"name": "r²SCAN, with Bader's analysis of the density", "program": "our DFT code", "known_error": "In our tests on over 100 crystals, our DFT code's and VASP's mean charges of an element differed by 0.01 e in the median, and by about 0.3 e at most, in perchlorates, where our DFT code's match a calculation with all the electrons."}, "notes": ["A Bader charge is not an oxidation state: in a salt it's usually smaller, and in an alloy it also counts how the atoms share the space.", "Our own script averages the atoms' charges, and gives any maximum of the density on a bond between two like atoms of a non-metal or metalloid to those atoms.", "Electrons between the atoms, as in an electride, count as an atom's unless the density has a maximum there.", "The values leave out spin–orbit coupling.", "The remaining notes are on the crystal's structure and ground state.", "r²SCAN puts the magnetic metals Cr, Fe and Co too low in energy beside many of their compounds, so one that has been made can seem unstable, most of all where that element is among its competing phases.", "r²SCAN can give a metal moments that are too large, or that the real one lacks, and can choose the wrong order."], "structure": {"origin_choice": 2, "cell": {"a": 2.681, "b": 3.739, "c": 8.082}, "sites": [["Co", "2a", 0.25, 0.25, 0.2436], ["Ir", "2a", 0.25, 0.25, 0.9204], ["Pd", "2a", 0.25, 0.25, 0.5907]], "relaxed_in": "r²SCAN", "starting_structure": "a calculated one from the Alexandria database"}, "values": {"mean_charges_e": {"Co": 0.48, "Ir": -0.26, "Pd": -0.22}, "mean_basin_volumes_Å3": {"Co": 10.3, "Ir": 15.2, "Pd": 15.0}}, "ground_state": {"method": "r²SCAN", "program": "our DFT code", "energy_above_hull_meV_per_atom": 85, "magnetic_order": "ferromagnetic"}, "run_times": {"this_property": ["Our DFT code, r²SCAN single point with Bader charges (6 atoms, 1,008 k-points, spin-polarised): 85 s on 4 vCPUs (AMD EPYC)."]}}